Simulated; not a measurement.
{"material": "amorphous Zr₆₀B₂₆Ta₁₄", "nominal_atomic_percent": {"B": 26.0, "Ta": 14.0, "Zr": 60.0}, "how_its_cells_were_made": "The learned potential PET-MAD-S 1.6 cooled 6 melts of about 100 atoms (starting temperature 4300 to 4500 K) at 120 K/ps, with its pressure corrected to DFT's, to 45% of their starting temperature, and then to 300 K in a few ps. VASP, in r²SCAN at one k-point, without spin, then relaxed each glass's atoms and volume at 0 K. So fast a quench leaves more disorder than a real glass has, and the composition may really crystallise or unmix.", "cell": "Number 2 of 6. One cell's values scatter about the glass's.", "atoms_in_the_cell": {"B": 26, "Ta": 14, "Zr": 60}, "structure": {"method": "A learned potential's quench, relaxed in r²SCAN by VASP.", "cubic_cell_side_angstrom": 12.202, "positions_angstrom": {"B": [[4.57, 5.17, 1.4], [2.67, 8.47, 0.93], [1.48, 2.82, 7.18], [5.93, 6.8, 7.96], [11.29, 8.53, 7.51], [0.09, 3.71, 6.61], [7.47, 0.63, 3.62], [9.8, 7.13, 10.68], [3.1, 5.1, 0.44], [3.68, 5.29, 9.51], [7.49, 6.21, 3.68], [10.98, 0.77, 0.82], [9.04, 2.77, 8.92], [1.02, 8.46, 1.04], [0.55, 5.74, 3.89], [12.09, 8.97, 6.05], [5.7, 8.55, 11.46], [5.3, 5.64, 9.05], [10.52, 12.2, 2.39], [7.54, 1.66, 4.98], [11.43, 4.61, 7.91], [11.17, 2.49, 1.22], [10.1, 4.11, 8.94], [11.83, 5.74, 2.48], [2.36, 11.95, 6.78], [9.02, 6.84, 12.2]], "Ta": [[5.57, 11.23, 3.47], [3.72, 0.33, 1.71], [11.72, 2.41, 8.5], [4.74, 3.2, 9.03], [4.46, 7.3, 0.54], [4.69, 11.03, 6.06], [7.35, 11.68, 5.75], [4.51, 8.14, 6.34], [9.15, 9.12, 11.92], [2.09, 6.42, 2.11], [2.39, 3.67, 10.74], [6.89, 10.24, 10.6], [9.08, 1.67, 1.96], [7.24, 2.01, 10.31]], "Zr": [[2.77, 0.55, 4.3], [0.06, 8.15, 3.53], [9.31, 8.09, 2.43], [6.67, 9.32, 1.32], [11.42, 10.39, 1.07], [2.03, 1.11, 8.98], [0.44, 1.11, 2.62], [1.21, 0.98, 12.07], [1.76, 4.93, 8.06], [11.81, 5.15, 10.3], [11.74, 8.47, 9.96], [8.67, 4.81, 10.92], [2.07, 9.89, 5.5], [9.61, 9.09, 5.82], [4.34, 7.75, 9.53], [9.86, 6.54, 8.26], [6.71, 9.23, 7.66], [8.63, 10.85, 2.96], [5.41, 1.99, 3.98], [11.62, 10.88, 4.26], [9.34, 9.58, 9.01], [11.44, 7.07, 0.5], [11.89, 6.28, 6.15], [11.4, 11.75, 10.38], [2.48, 6.69, 5.14], [7.39, 4.64, 8.47], [5.87, 0.0, 8.65], [2.06, 6.7, 11.13], [6.82, 8.63, 4.36], [3.69, 1.85, 6.7], [0.68, 4.2, 0.85], [12.2, 10.82, 7.64], [1.87, 10.43, 2.29], [0.4, 1.2, 5.98], [7.6, 6.48, 6.13], [9.18, 0.38, 8.36], [3.96, 8.64, 3.2], [8.88, 12.02, 11.86], [6.44, 0.38, 1.15], [9.74, 3.6, 6.51], [9.82, 4.58, 1.37], [4.24, 10.35, 12.06], [10.37, 2.4, 11.11], [5.08, 5.67, 3.69], [7.91, 3.82, 4.0], [11.39, 3.56, 3.81], [4.71, 5.05, 6.77], [6.73, 3.19, 0.99], [7.02, 2.24, 7.13], [1.62, 8.05, 7.84], [9.9, 6.08, 4.15], [2.03, 3.86, 4.88], [7.3, 7.29, 10.18], [1.59, 9.99, 11.3], [7.08, 6.25, 1.3], [3.39, 3.07, 1.67], [5.21, 4.77, 11.29], [3.23, 10.54, 8.54], [4.32, 1.3, 11.15], [9.77, 0.87, 4.84]]}}, "density": {"method": "The volume that VASP's r²SCAN gave after the learned potential's quench.", "known_error": "Against 31 measured amorphous metals it was 3% high on average, and its root-mean-square error in a change was 9%.", "g_per_cm3": 7.58}, "resistivity": {"method": "Calculated by the Kubo–Greenwood formula, in r²SCAN without spin, by our plane-wave PAW DFT code, at 500 eV on a shifted 3×3×3 mesh. The formula's delta function is broadened to a half-width of 0.1 eV at 1/e of its height. The conductivity is averaged over the axes. The structure is VASP's relaxed one, with no thermal motion, so the temperature enters only by the Fermi function. Spin–orbit coupling, localisation beyond the cell, and a real sample's impurities, voids and surfaces are left out.", "known_error": "It narrowly missed our bar on 93 measured amorphous metals with under 40% of Mn, Fe and Co. It was about 10% low on average, and the root-mean-square error of the logarithm was 26% (32% among films), against 53% for one constant. By a split made afterwards, the 71 that are based on transition metals give 21% against 28%, with 83% of clearly different pairs in the right order, where our bar is 85%. All ten that measure over 300 µΩ cm came out at 0.4 to 0.7 of that. Only one of the 93 held nitrogen, and none was a boride or phosphide of an early transition metal.", "cautions": ["Some of these results are doubtful; see the notes after them."], "at_300_k_microohm_cm": 180.0, "at_other_broadenings_microohm_cm": {"0.05 eV": 194.0, "0.2 eV": 174.0, "0.4 eV": 167.0}, "notes_on_the_results": {"cautions": ["In this cell, the program found no broadening at which the conductivity is level at 300 K.", "Among the checked alloys that were calculated at 100 to 200 µΩ cm, one constant did as well as this method (22%), so a small difference from another such alloy may not be real."]}}, "density_of_states": {"method": "Our sums over the same levels, in r²SCAN without spin, by our plane-wave PAW DFT code, each broadened by exp(−x²/s²) with s = 0.15 eV, and counting both spins.", "known_error": "It wasn't checked against measurements. A measured Sommerfeld coefficient is larger than the bare one, by the electrons' coupling to vibrations and spins.", "at_the_fermi_level_per_ev_and_atom": 0.77}, "run_times": ["r²SCAN ground state and Kubo–Greenwood sums in our DFT code (100 atoms): 202 s on 16 vCPUs (AMD EPYC)."]}